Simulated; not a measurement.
{"reaction": "OsO2 → OsO + O", "what": "Loss of O from osmium dioxide as an atom, in the gas", "about": "Each species is calculated as one uncharged molecule in vacuum, in its lowest form found, whatever its form in a real solid, liquid or vapour. Molecules are chosen to fill series, and some have never been made.", "series": ["Loss of O from MO2 as an atom, in the gas", "Loss of O from OsOₙ as an atom, in the gas"], "method": {"program": "The DFT code, in Gaussian basis sets, with all electrons and scalar relativity (X2C).", "structures": "Shapes, conformers and spins were searched with the learned potential OrbMol-v2. The lowest few of each spin were then relaxed in PBE0-D3(BJ), which also gave the harmonic vibrations. That used x2c-TZVPPall on C and H, and the energies' basis on other atoms.", "energies": "Single points on those structures, each with a search for lower electronic states, in x2c-TZVPPall (quadruple zeta from K on) with added diffuse functions, and with no counterpoise correction. Open shells are unrestricted, and so is a singlet where that lowers it. Each species has the spin that is lowest in ωB97M-V, which is the main method. ωB97M(2) is a double hybrid. Its second-order term can fail badly for a partly filled d shell, above all in the first row.", "CCSD(T)": "On restricted Hartree–Fock orbitals, in x2c-TZVPPall, plus MP2's change on going to x2c-QZVPPall with added diffuse functions. Hf to Hg instead have cc-pwCVTZ-PP and cc-pwCVQZ-PP, with core potentials. The valence is correlated, with any shells just under it, and the rest is frozen. It isn't extrapolated to a complete basis. Where CCSD(T)'s reference wasn't Hartree–Fock's lowest determinant, both runs of MP2 kept that reference, by maximum overlap. ", "thermal_terms": "An ideal gas at 1 bar, of rigid rotors with PBE0-D3(BJ)'s unscaled harmonic vibrations. The entropy of modes under about 100 cm⁻¹ is damped by Grimme's formula. Only one conformer counts, so entropies and free energies of floppy molecules are rough. All the methods share these terms, and the spin–orbit shift.", "charges_and_bond_orders": "Intrinsic charges and spin populations come from the DFT code's own form of intrinsic atomic orbitals, and bond orders are Wiberg–Mayer indices in similar orbitals.", "spin_orbit_coupling": "Its shift is that of self-consistent two-component PBE0, in a triple-zeta basis with spin–orbit core potentials on heavy atoms. A light degenerate radical has its first-order lowering instead, and a free F, Cl or Br atom has its hydride's shift plus that lowering (an atom's from the DFT code's built-in PBE atom)."}, "check_against_measurements": "This reaction counts as unchecked, as the check had too few cases like it. On 30 measured transition metals' bond enthalpies (nearly all to F, Cl or methyl, and none of them to Zr or Hf), ωB97M-V is off by a mean of 18 kJ/mol (4.8%), and passes the marks that were set beforehand.", "check_of_the_search": "Of 139 random reactions that were searched again, with 2.5 times the effort and other random starts, 0 of 263 species and 2 of 32 saddles came out over 4 kJ/mol lower. The largest fall in a barrier was 41 kJ/mol (13%). The reaction enthalpies moved by a mean of 0.1 kJ/mol (0.04%). That leaves out 1 whose repeat hadn't ended.", "doubts": ["OsO has a degenerate ground state, whose spin–orbit lowering (about 37 kJ/mol to first order) is treated only roughly, and may be missed in part or wholly. Every method shares that error.", "Some of these results are doubtful; see the notes after them."], "products_less_reactants": {"enthalpy_at_298_K_kJ_per_mol": {"ωB97M-V": 595.9, "PBE0-D3(BJ)": 601.4, "r²SCAN-D4": 643.2, "ωB97M(2)": 649.6, "CCSD(T)": 622.5}, "agreement": "The 5 values agree on its sign. They span 54 kJ/mol, or 9% of ωB97M-V's.", "its_parts_kJ_per_mol": {"ωB97M-V electronic energy": 608.1, "spin–orbit shift": -8.3, "PBE0-D3(BJ) zero-point energy": -8.1, "heating to 298 K": 4.1}, "PBE0-D3(BJ)_entropy_at_298_K_J_per_mol_K": 120, "ωB97M-V_Gibbs_energy_at_1_bar_kJ_per_mol": {"298 K": 560, "500 K": 536, "700 K": 510}, "D3(BJ)_dispersion's_part_of_PBE0's_value_kJ_per_mol": 1.9}, "the_broken_bond_in_PBE0-D3(BJ)": {"ligand": "O", "distances_Å": {"Os–O": 1.676}, "bond_order": 1.75, "relaxed_force_constant_N_per_m": 921, "ligand's_intrinsic_charge_e": -0.58, "ligand's_Bader_charge_e": -0.76, "electronic_energy_to_part_the_unrelaxed_fragments_kJ_per_mol": 616, "their_relaxation_afterwards_kJ_per_mol": {"the rest": -2, "the ligand": 0}}, "ceilings_on_the_rate": {"method": "A rough ceiling, as no path was searched: the equilibrium constant, times the rate at which the two products would rejoin if every collision of hard spheres 5 Å across did so, and at most kT/h. A barrier to rejoining, a change of spin or the need to line up makes the real rate lower, perhaps by powers of ten. It's the forward rate alone, in the high-pressure limit, so a small molecule at a reactor's pressure can be far slower, and a surface far faster. The rates aren't checked against measurements, and an error of 10 kJ/mol changes one 8-fold at 300 °C. The methods share their entropies, whose error can be tenfold too, and isn't in the spread.", "200 °C": {"log10_of_the_rate_per_s": {"ωB97M-V": -49.5, "PBE0-D3(BJ)": -50.1, "r²SCAN-D4": -54.7, "ωB97M(2)": -55.4, "CCSD(T)": -52.4}, "spread_across_methods_in_powers_of_ten": 5.9, "in_ωB97M-V": {"set_by": "the products' parting", "ΔH_kJ_per_mol": 597, "log10_of_the_prefactor_of_exp(−ΔH/RT)_per_s": 16.5}}, "300 °C": {"log10_of_the_rate_per_s": {"ωB97M-V": -38.0, "PBE0-D3(BJ)": -38.5, "r²SCAN-D4": -42.3, "ωB97M(2)": -42.9, "CCSD(T)": -40.4}, "spread_across_methods_in_powers_of_ten": 4.9, "in_ωB97M-V": {"set_by": "the products' parting", "ΔH_kJ_per_mol": 598, "log10_of_the_prefactor_of_exp(−ΔH/RT)_per_s": 16.5}}, "400 °C": {"log10_of_the_rate_per_s": {"ωB97M-V": -30.0, "PBE0-D3(BJ)": -30.4, "r²SCAN-D4": -33.6, "ωB97M(2)": -34.1, "CCSD(T)": -32.0}, "spread_across_methods_in_powers_of_ten": 4.2, "in_ωB97M-V": {"set_by": "the products' parting", "ΔH_kJ_per_mol": 599, "log10_of_the_prefactor_of_exp(−ΔH/RT)_per_s": 16.5}}}, "species": [{"species": "OsO2", "name": "osmium dioxide", "formula": "O2Os", "spin": "triplet", "⟨S²⟩_in_ωB97M-V": 2.004, "spins_tried": ["singlet", "triplet", "quintet"], "electronic_energies_of_other_low_spins_over_this_one_kJ_per_mol": {"broken-symmetry singlet (a mixture of spins, with ⟨S²⟩ = 0.96 in ωB97M-V)": {"ωB97M-V": 22.4, "PBE0-D3(BJ)": 24.1, "r²SCAN-D4": 20.5, "ωB97M(2)": 24.5}}, "starts_relaxed": {"by the learned potential": 26, "by DFT, until clearly higher": 9}, "in_PBE0-D3(BJ)": {"bonds_to_the_centre": [{"ligand": "O", "count": 2, "distances_Å": {"Os–O": 1.676}, "bond_order": 1.75, "relaxed_force_constant_N_per_m": 921, "ligand's_intrinsic_charge_e": -0.58}], "angles_degrees": {"O–Os–O": [133]}, "centre's_charge_e": {"intrinsic": 1.17, "Bader": 1.52}, "centre's_intrinsic_spin_population": 1.7, "dipole_moment_D": 1.89, "highest_filled_level_eV": -7.91, "orbital_gap_eV": 3.59, "zero_point_energy_kJ_per_mol": 13.9, "entropy_at_298_K_J_per_mol_K": 283, "strongest_harmonic_infrared_bands_[cm⁻¹,km/mol]": [[246, 2], [1009, 227], [1074, 26]], "atoms_Å": "Os 0.000 0.000 0.000; O 1.568 0.490 0.331; O -1.287 0.744 -0.775"}}, {"species": "OsO", "name": "osmium monoxide", "formula": "OOs", "spin": "quintet", "⟨S²⟩_in_ωB97M-V": 6.021, "spins_tried": ["singlet", "triplet", "quintet", "septet"], "electronic_energies_of_other_low_spins_over_this_one_kJ_per_mol": {"broken-symmetry singlet (a mixture of spins, with ⟨S²⟩ = 0.99 in ωB97M-V)": {"ωB97M-V": 9.4, "PBE0-D3(BJ)": 13.8, "r²SCAN-D4": 8.9, "ωB97M(2)": -17.7}, "triplet": {"ωB97M-V": 10.1, "PBE0-D3(BJ)": 15.5, "r²SCAN-D4": 11.8, "ωB97M(2)": -9.9}}, "starts_relaxed": {"by the learned potential": 40, "by DFT, until clearly higher": 4}, "in_PBE0-D3(BJ)": {"bonds_to_the_centre": [{"ligand": "O", "count": 1, "distances_Å": {"Os–O": 1.702}, "bond_order": 1.91, "relaxed_force_constant_N_per_m": 839, "ligand's_intrinsic_charge_e": -0.65}], "centre's_charge_e": {"intrinsic": 0.65, "Bader": 0.76}, "centre's_intrinsic_spin_population": 3.38, "dipole_moment_D": 3.24, "highest_filled_level_eV": -6.39, "orbital_gap_eV": 2.69, "zero_point_energy_kJ_per_mol": 5.9, "entropy_at_298_K_J_per_mol_K": 242, "strongest_harmonic_infrared_bands_[cm⁻¹,km/mol]": [[982, 120]], "atoms_Å": "Os 0.000 0.000 0.000; O -1.105 -1.266 -0.271"}}, {"species": "O", "name": "oxygen atom", "formula": "O", "smiles": "[O]", "spin": "triplet", "⟨S²⟩_in_ωB97M-V": 2.004}], "notes_on_the_results": {"doubts": ["ωB97M-V's reaction energy is 27 kJ/mol below CCSD(T)'s 635 (both electronic), so the main value is unsure.", "The methods disagree on the spin of OsO: the broken-symmetry singlet (a mixture of spins, with ⟨S²⟩ = 0.99 in ωB97M-V) is lower in ωB97M(2). Every value is for the quintet.", "The methods disagree on the spin of OsO: the triplet is lower in ωB97M(2). Every value is for the quintet.", "CCSD(T) is unsure for OsO2, whose T1 diagnostic is 0.042.", "The DFT code warned of OsO in CCSD(T) (reference not lowest), so that method's value is less sure."]}, "run_times": ["search over shapes, conformers and spins, with the learned potential OrbMol-v2, 2 runs (2 to 3 atoms): 17 to 19 s each on 4 vCPUs (AMD EPYC).", "PBE0-D3(BJ) relaxations and vibrations, in the DFT code, 3 runs (1 to 3 atoms): 5 to 1,090 s each on 4 vCPUs (AMD EPYC, Intel Xeon).", "single points in four functionals, with PBE0's charges and bond orders, in the DFT code, 6 runs (1 to 3 atoms): 4 to 260 s each on 4 vCPUs (AMD EPYC).", "PBE0 single points without and with spin–orbit coupling, in the DFT code, 3 runs (1 to 3 atoms): 5 to 41 s each on 4 vCPUs (AMD EPYC).", "CCSD(T) in a triple-zeta basis, and MP2 in a quadruple-zeta one, in the DFT code (3 atoms): 87 s on 8 vCPUs (AMD EPYC).", "CCSD(T) in a triple-zeta basis, and MP2 in a quadruple-zeta one, in the DFT code, 3 runs (1 to 2 atoms): 4 to 82 s each on 4 vCPUs (AMD EPYC, Intel Xeon).", "PBE0-D3(BJ) single points of the two unrelaxed fragments, in the DFT code (2 atoms): 19 s on 4 vCPUs (AMD EPYC)."]}